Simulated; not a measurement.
{"formula": "CsCrH4", "space_group": "C2/m", "property": "orbital make-up of the electronic states", "method": {"name": "r²SCAN, with Löwdin's projections of the states", "program": "our DFT code", "known_error": "In our tests on 61 crystals, our DFT code and VASP agreed within 0.05 eV on a centre and 1 point on a share nine times in ten, but another choice of orbitals often changes a share by 10 to 60% of itself, and typically moves a centre by 0.1 eV, or by 0.3 for an early metal's d and 0.7 for a metal's p."}, "notes": ["Our DFT code projects the states on free atoms' orbitals, made orthogonal by Löwdin's method, and our own script averages over energy, so counts and shares are approximate.", "A shell's centre is the mean energy of the middle 80% of its filled states, over all its element's atoms, and its marks are the means around their 10% and 90% points. Its count includes its share of the bonds, so a formally empty shell has one too.", "Energies are from the valence-band top, and states are counted down to −12 eV, or −17 for Cs 5p and Cr 3d. A shell may have gaps between its marks, so its centre is a mean and needn't be a level. Weight in a distant band can pull a mark far out, and the centre too.", "The shares of the highest filled and the lowest empty state are means over any states that are degenerate with them. Those within 0.3 eV can differ, since a flatter band nearby can outweigh that state.", "The rest of the states lies in shells that aren't named, such as most elements' outer s, or in no orbital, as between the atoms. Most metals' empty p shells aren't projected on, so their neighbours' counts and shares take in part of that weight.", "The empty d shell of Cs isn't projected on, so the other atoms' shares take in part of that weight.", "These states are calculated without spin–orbit coupling, which would split Cs 5p.", "The remaining notes are on the crystal's structure and ground state.", "r²SCAN can choose the wrong magnetic order, or give one to a crystal that really has none."], "caution": "The crystal's structure or ground state is in some doubt; see the notes after the results.", "values": {"filled_shells": {"Cs 5p": {"electrons_per_atom": 6.0, "centre_eV": -8.96, "lower_mark_eV": -9.3, "upper_mark_eV": -8.4}, "Cr 3d": {"electrons_per_atom": 4.9, "centre_eV": -2.14, "lower_mark_eV": -4.1, "upper_mark_eV": -0.5}, "H 1s": {"electrons_per_atom": 1.3, "centre_eV": -3.49, "lower_mark_eV": -5.9, "upper_mark_eV": -1.7}}, "shares_within_0.3_eV_of_the_valence_band_top_percent": {"Cr 3d": 67, "H 1s": 29, "the rest": 4}, "shares_within_0.3_eV_of_the_conduction_band_bottom_percent": {"Cr 3d": 76, "H 1s": 10, "the rest": 14}, "shares_of_the_highest_filled_state_percent": {"Cr 3d": 53, "H 1s": 42, "the rest": 5}, "shares_of_the_lowest_empty_state_percent": {"Cr 3d": 75, "H 1s": 3, "the rest": 22}}, "structure": {"cell": {"a": 12.503, "b": 6.419, "c": 4.801, "beta": 104.6}, "sites": [["Cs", "4i", 0.1807, 0, 0.1477], ["Cr", "4i", 0.4651, 0, 0.7116], ["H", "4g", 0, 0.3191, 0], ["H", "4i", 0.3353, 0, 0.7388], ["H", "8j", 0.0854, 0.3365, 0.5694]], "relaxed_in": "r²SCAN", "starting_structure": "a calculated one from the Alexandria database"}, "ground_state": {"method": "r²SCAN", "program": "our DFT code", "energy_above_hull_meV_per_atom": 32, "magnetic_order": "antiferromagnetic"}, "notes_on_the_results": {"notes": ["The highest energy at which Cs 5p holds most of the states is −8.57 eV, and the next band begins 1.50 eV above that.", "The remaining notes are on the crystal's structure and ground state.", "Without a U, the gap in r²SCAN of a compound with moments on an open d shell can be several times too narrow."]}, "run_times": {"this_property": ["Our DFT code, r²SCAN single point with density of states (12 atoms, 150 k-points, 1,200-point k-mesh for the density of states, spin-polarised): 85 s on 16 vCPUs (Intel Xeon)."]}}